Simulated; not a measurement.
{"formula": "AgCuCdSiTe4", "space_group": "I-4", "property": "surface energy and band edges", "of": {"face": "(1 0 3)", "terminations": ["Te, with Si at 0.58 Å beneath it as cut", "Ag, with Te at 0.41 Å beneath it as cut"]}, "method": {"name": "r²SCAN+rVV10 on a slab, with HSE06 for the band edges that are marked so", "program": "dft", "known_error": "In our tests on ten faces, ionisation energies were on average 0.4 eV off in HSE06 and 0.8 in r²SCAN, and up to 1.1 and 1.7 too low (MgO), and seven faces' affinities 0.3 and 0.4 eV off on average, and up to 0.9 and 1.2; the surface energy is untested."}, "notes": ["The cut breaks 2.9 Ag–Te (2.75 Å), 2.9 Cu–Te (2.55 Å), 1.4 Cd–Te (2.85 Å) and 1.4 Si–Te (2.54 Å) bonds per nm², for the two new faces together.", "The slab's two sides differ, so its energy and stress are their means, and any pair of numbers is in the order of the terminations.", "The slab is bare and stoichiometric. A learned potential (PET-OMat) chose its cut and starting positions, from which r²SCAN+rVV10 relaxed it, with its middle held. A reconstruction may have been missed.", "The remaining notes are on the crystal's structure and ground state.", "r²SCAN+rVV10 puts Cu's and Ag's filled d levels too high, so such a compound's gap is typically 0.6 to 1.1 eV too narrow, and can close.", "With spin–orbit coupling a gap in r²SCAN+rVV10 is usually too narrow, so it needn't be nearer the real one than the gap without."], "caution": "Some of these results are doubtful; see the notes after them.", "structure": {"cell": {"a": 6.231, "c": 12.021}, "sites": [["Ag", "2a", 0, 0, 0], ["Cu", "2b", 0, 0, 0.5], ["Cd", "2c", 0, 0.5, 0.25], ["Si", "2d", 0, 0.5, 0.75], ["Te", "8g", 0.2151, 0.2581, 0.6214]], "relaxed_in": "r²SCAN+rVV10", "starting_structure": "a calculated one from the Open Quantum Materials Database", "slab": {"atoms": 48, "thickness_A": 20.2, "surface_cell": {"a": 6.23, "b": 11.54, "gamma": 105.7}}}, "values": {"mean_surface_energy_J_per_m2": 0.47, "ionisation_energy_eV": [4.99, 4.9], "electron_affinity_eV": [4.34, 4.25], "ionisation_energy_hse06_eV": [5.31, 5.25], "electron_affinity_hse06_eV": [4.14, 4.09], "mean_tensile_surface_stress_averaged_over_directions_N_per_m": 0.6, "outer_atoms_move_out_from_slab_middle_A": [{"Te": -0.18}, {"Ag": -0.97}]}, "ground_state": {"method": "r²SCAN+rVV10", "program": "dft", "energy_above_hull_meV_per_atom": 12, "magnetic_order": "none"}, "notes_on_the_results": {"notes": ["Relaxing moves Ag atoms by up to 1.1 Å, so the values are of a face that has rearranged, and may no longer end as it was cut.", "The values leave out spin–orbit coupling, which takes the crystal's gap from 0.65 to 0.47 eV, and can move both band edges.", "Another cut of this face, which the learned potential puts about as low or lower, wasn't calculated to the end or failed a check."]}, "run_times": {"this_property": ["The learned potential PET-OMat, first guess at the structure, which DFT may not use (8 atoms): 9 s on 4 vCPUs (Intel Xeon).", "The learned potential PET-OMat, screening and relaxations of candidate slabs, 3 runs (at most 128 atoms): from 75 s (1 face) to 5.4 min (14 faces) on 16 vCPUs, summing to 8.1 min.", "r²SCAN+rVV10 single point, 24 runs: from 20 s (32 atoms, 6 k-points, cell with vacuum) to 8.2 min (96 atoms, 25 k-points, cell with vacuum) on 16 vCPUs (AMD EPYC), summing to 47 min.", "r²SCAN+rVV10 single point (8 atoms, 150 k-points): 52 s on 4 vCPUs (AMD EPYC).", "r²SCAN+rVV10 relaxation in a fixed cell, 6 runs (cell with vacuum): from 81 s (32 atoms, 8 k-points, 8 steps) to 3.0 min (64 atoms, 8 k-points, 7 steps) on 16 vCPUs (AMD EPYC), summing to 13 min.", "r²SCAN+rVV10 single point with band energies, 3 runs (bands at 17 k-points, cell with vacuum): from 2.5 min (48 atoms, 15 k-points) to 4.5 min (64 atoms, 12 k-points) on 16 vCPUs (AMD EPYC), summing to 11 min.", "r²SCAN+rVV10 single point with band energies (8 atoms, 75 k-points, bands at 1 k-point): 16 s on 4 vCPUs (AMD EPYC).", "HSE06 single point with band energies (8 atoms, 75 k-points, bands at 1 k-point): 32 s on 16 vCPUs (AMD EPYC).", "HSE06 single point (32 atoms, 6 k-points, cell with vacuum): 24 min on 16 vCPUs (AMD EPYC).", "HSE06 single point, 2 runs (48 atoms, 6 k-points, cell with vacuum): 37 to 41 min each on 32 vCPUs (AMD EPYC).", "Together these used 69 vCPU-hours.", "These runs were for 5 cuts of its faces together."]}}